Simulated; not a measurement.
{"formula": "NaCePd2In4", "space_group": "Amm2", "property": "plasma frequency and Fermi velocity", "method": {"name": "r²SCAN", "program": "The DFT code and BoltzTraP2 26.3.1", "known_error": "In our tests on 28 metals, its plasma frequencies missed the measured ones by 13% in the median and were mostly too high, most of all in the magnets Fe and FeSn, at 1.7 and 2.6 times the measured."}, "notes": ["BoltzTraP2 interpolated the bands from 1400 irreducible k-points. The sums over the Fermi surface are at 300 K, without spin–orbit coupling. The plasma frequency is Drude's, unscreened. All electrons are taken to have one mean free path λ, which isn't calculated. Correlations that make electrons heavier are left out.", "These are the figures of the magnetic order that is given, and can change much with that order.", "Where Ce's 4f states lie at the Fermi level, their correlation can make the real velocity and plasma frequency far lower.", "The remaining notes are on the crystal's structure and ground state.", "r²SCAN leaves the 4f electron of trivalent Ce at the Fermi level, which can make an insulator a metal. A partly filled 4f shell has several states in r²SCAN, and a calculation can end in one that is up to 0.1 eV per atom above the lowest.", "r²SCAN can give a metal moments that are too large, or that the real one lacks, and can choose the wrong order."], "caution": "The crystal's structure or ground state is in some doubt; see the notes after the results.", "values": {"plasma_frequency_eV": 3.55, "rms_fermi_velocity_1e5_m_per_s": 5.33, "resistivity_times_mean_free_path_1e-16_ohm_m2": 22.2, "lowest_plasma_frequency_eV": 3.32, "highest_plasma_frequency_eV": 3.77, "resistivity_times_mean_free_path_along_best_axis_1e-16_ohm_m2": 19.2, "resistivity_times_mean_free_path_along_worst_axis_1e-16_ohm_m2": 24.8, "spin_polarisation_of_current_percent": -7}, "structure": {"cell": {"a": 7.767, "b": 4.549, "c": 10.275}, "sites": [["Na", "2a", 0, 0, 0], ["Ce", "2b", 0.5, 0, 0.1355], ["Pd", "2a", 0, 0, 0.2784], ["Pd", "2b", 0.5, 0, 0.8559], ["In", "4c", 0.1906, 0, 0.7154], ["In", "4c", 0.2935, 0, 0.4256]], "relaxed_in": "r²SCAN", "starting_structure": "a calculated one from the Open Quantum Materials Database"}, "ground_state": {"method": "r²SCAN", "program": "dft", "energy_above_hull_meV_per_atom": 0, "magnetic_order": "ferromagnetic", "kind_of_order_is_decided_in_this_method": false}, "notes_on_the_results": {"notes": ["The plasma frequency is 3.77 eV along b, 3.56 along a and 3.32 along c, with a root mean square of 3.55.", "The resistivity times λ is 19.2 × 10⁻¹⁶ Ω m² along b, 23.4 along a and 24.8 along c, with a harmonic mean of 22.2.", "The mean plasma frequency is 2.42 eV for the majority spin and 2.60 eV for the minority spin, which add in squares. In these sums the two spins have 0.21 and 0.17 states per eV and atom, with root-mean-square velocities of 4.90 and 5.82 × 10⁵ m/s. With one relaxation time, the current's spin polarisation is 7%, in favour of the minority spin.", "The remaining notes are on the crystal's structure and ground state.", "The magnetic order is undecided, since the lowest states are too close to rank with confidence.", "The magnetic order is in doubt, since the runs that ranked the orders may have filled the orbitals differently."]}, "run_times": {"this_property": ["r²SCAN single point with band energies, 8 runs (8 atoms, 540 k-points, spin-polarised): from 81 s (bands at 228 k-points) to 3.9 min (bands at 320 k-points) on 16 vCPUs, summing to 24 min.", "BoltzTraP2, band interpolation and Boltzmann transport, 4 runs (8 atoms, 11 bands): from 4 s (75 irreducible k-points) to 13 s (1,400 irreducible k-points) on 4 vCPUs (AMD EPYC), summing to 29 s.", "Together these used 6.3 vCPU-hours."]}}